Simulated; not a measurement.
{"formula": "Y(BH4)3", "space_group": "Fm-3c", "property": "point defect", "of": {"defect": "Zr on Y's site"}, "method": {"name": "r²SCAN supercell at one k-point, searched from several starting structures in PBEsol, corrected for its size, and set against HSE06's band edges", "program": "VASP 6.6.1, with our DFT code for the band edges and the permittivity, and pydefect 0.10.1 for the correction"}, "notes": ["The remaining notes are on the crystal's structure and ground state.", "The gap in r²SCAN is typically 20 to 30% too narrow, by our tests."], "caution": "Some of these results are doubtful; see the notes after them.", "values": {"host_band_gap_eV": 5.89, "stable_charges": [1, 0, -1], "further_charges_may_be_stable": true, "transition_levels": [{"charges": "+1/0", "above_valence_band_eV": 4.16, "below_conduction_band_eV": 1.73}, {"charges": "0/-1", "above_valence_band_eV": 5.71, "below_conduction_band_eV": 0.19}], "formation_energy_with_fermi_level_at_valence_band_top_eV": {"+1": -0.88, "0": 3.29, "-1": 8.99, "-2": 15.85}, "formation_energy_with_fermi_level_in_mid_gap_eV": 2.07, "growth_for_these_energies": {"chemical_potentials_from_elements_at_0_K_eV": {"Zr": -2.68, "Y": -2.27}, "in_equilibrium_with": ["solid YH₃ from the Materials Project", "solid YB₄ from the Materials Project", "solid ZrB₂ from the Materials Project"]}, "unpaired_electrons": {"+1": 0, "0": 1, "-1": 2}, "capture_of_a_carrier": {"charge_before": 0, "captures": "hole", "zero_phonon_line_eV": 4.16, "relaxation_energy_eV": 0.64, "mean_phonon_energy_meV": 131, "huang_rhys_factor": 4.9, "classical_barrier_to_nonradiative_capture_eV": 4.83, "emission_peak_if_radiative_eV": 3.52, "emission_width_at_300_K_eV": 0.69}}, "structure": {"cell": {"a": 10.993}, "sites": [["Y", "8b", 0, 0, 0], ["B", "24c", 0.25, 0, 0], ["H", "96i", 0, 0.0927, 0.1886]], "relaxed_in": "r²SCAN", "starting_structure": "a calculated one from the Open Quantum Materials Database"}, "ground_state": {"method": "r²SCAN", "program": "our DFT code", "energy_above_hull_meV_per_atom": 0, "magnetic_order": "none"}, "notes_on_the_results": {"notes": ["Charges from +1 to −3 were calculated, in a supercell of 128 atoms whose images lie 11.0 Å apart. There, at one mean-value k-point, away from Γ, VASP relaxed 20 defect structures with PBEsol, and then, with r²SCAN, the best at each charge that the defect held. A relaxation stops, often at its first step in the second functional, once it is predicted to gain under 4 meV more in the first or 8 meV in the second, and that gain is counted. One that runs out of steps may have up to 50 meV left. The size correction (after Kumagai and Oba) uses a static permittivity of 5.0.", "Aligned by the mean electrostatic potential, HSE06's valence-band top lies 0.54 eV below r²SCAN's, and its conduction-band bottom 0.28 eV above r²SCAN's, whose gap is 5.07 eV with the supercell's settings. Unless it is said below, a deep level stays put while those edges move, so its depth changes by that edge's shift.", "At a charge of +1, it has 12 H at 2.16 Å and 6 B at 2.63 Å, where Y had 12 H at 2.31 Å and 6 B at 2.75 Å. At a charge of 0, with one unpaired electron and 80% of the atoms' spin on one Zr, it has 12 H at 2.19 to 2.33 Å and 6 B at 2.66 to 2.76 Å, where Y had 12 H at 2.31 Å and 6 B at 2.75 Å. At a charge of −1, with two unpaired electrons and 71% of the atoms' spin on one Zr, it has 12 H at 2.24 to 2.37 Å and 6 B at 2.69 to 2.79 Å, where Y had 12 H at 2.31 Å and 6 B at 2.75 Å.", "By these energies the crystal can't form from H₂ at 1000 K and 1 bar (−0.71 eV for H), so the growth that needs the least of that gas is taken, whether or not it is the best.", "At a charge of 0 the defect can capture a hole from the valence-band top, which frees 4.16 eV. The atoms then move, by 0.9 amu^½ Å in mass-weighted distance, and give 0.64 eV to phonons, so the emission peaks at 3.52 eV. Of that relaxation, 0.26 eV is the correction for the cell's size, mostly for the ions' polarisation beyond it. The motion and its forces are only those within the cell. By the forces that set off that motion, the phonons' mean energy is 131 meV, and so the Huang–Rhys factor is 4.9. That makes the band 0.68 eV wide at half its height in the cold, and 0.69 eV at 300 K. The two states' parabolas cross 4.8 eV up, which is the classical barrier to capture without light. Any error in HSE06's gap passes into these energies. Stiff modes rule the phonons' mean energy, so the Huang–Rhys factor is a lower bound. This isn't the light of a transition within Zr's own d or f shells, which wasn't calculated. The hole is taken from its band's edge, though by this method it first traps itself in this crystal, by 0.84 eV, which would lower the zero-phonon line by as much. In our tests in GaN, this method's emission peaks were 0.15 to 0.9 eV too low.", "Where Zr has a partly filled d or f shell, its levels are less sure, since r²SCAN misplaces such a shell. At a charge of −2 a state with one unpaired electron lay lowest in PBEsol, but had some of its charge in a band. So the one that was kept, with three unpaired electrons, may be an excited state, and that charge more stable than it seems.", "With the Fermi level less than 0.88 eV above the valence-band top its energy is below zero, so it would form until it had pushed the Fermi level back.", "At a charge of −2, where it isn't stable, the last carriers may be the band's own, which only so small a cell holds near the defect. The level (0/−1) lies inside r²SCAN's own conduction band, and would leave the gap if it moved with that edge to HSE06's. Each charge's spin was chosen at a k-point that splits degenerate levels, and in PBEsol unless another came close there, so a higher one may be the true one. Only the nearest neighbours are listed, so longer bonds may be left out. HSE06 often makes so wide a gap too narrow, by a few tenths of an eV or, in the widest, by over 2 eV, so levels may lie further from one edge or both than is given, and one just inside the true gap may be missed. The edges' error also passes into the formation energies of charged states, and of those with a shallow or localised carrier."], "on_the_method": {"known_error": "Twenty donors' levels were 0.15 eV from measured ones on average, but the seven deeper than 0.1 eV were 0.4 off and the worst 1.4; formation energies were 0.5 eV off for Schottky and Frenkel pairs, nearly all in halides, and a like calculation of neutral oxygen vacancies was 0.8 eV off."}}, "run_times": {"this_property": ["Our DFT code, r²SCAN single point (32 atoms, 3×3×3 k-mesh): 4 s on 4 vCPUs (AMD EPYC).", "Our DFT code, HSE06 single point (32 atoms, 16 k-points): 14 s on 16 vCPUs (Intel Xeon).", "Our DFT code, r²SCAN single point with band energies (32 atoms, 4×4×4 k-mesh, bands at 4 k-points): 4 s on 4 vCPUs (AMD EPYC).", "Our DFT code, r²SCAN DFPT Γ-point phonons, permittivity and Born charges with their ground state (32 atoms, 3×3×3 k-mesh, further k-points of its own for the field's response): 15 s on 16 vCPUs (AMD EPYC).", "pydefect, finite-size charge corrections, 25 runs: 2 to 4 s each on 4 vCPUs (AMD EPYC), summing to 65 s.", "Its runs, timed or not, include those on the perfect crystal, and any on an element, but not those behind its hull of competing phases."]}}